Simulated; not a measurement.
{"material": "amorphous SiO₂/largely crystalline HfO₂ with an oxide layer of 50% Sc and 50% Te", "family": "dipole layers between amorphous silica and largely crystalline hafnia", "design": {"dopant": "Sc", "codopant": "Te", "share": 50}, "added_cations_1e14_per_cm2": {"Sc": 3.63, "Te": 3.63}, "method": "Learned potentials made this structure. NEP89 quenched the two films, and PET-MAD relaxed them, and then, with every mass set to 25 u, melted the middle of the stack at 5000 K, held it at 3200 K for 4.5 ps, cooled it to 1400 K in 9 ps and then to 100 K, and relaxed it. r²SCAN at 500 eV (PAW, Γ point, dipole correction) then relaxed it for up to 12 steps, towards 0.12 eV/Å. Atoms tagged 0 stayed where the potentials put them, and those tagged 2 moved as one body. The undoped stacks' and crystalline oxides' values were calculated beforehand in the DFT code, with the same PAW files. A threshold shift is the vacuum step of a blank, which is the same stack with a layer of HfO₂, less this stack's.", "check_against_measurements": "This method missed its check: for six elements, differences between mean shifts were 0.32 V off, where 0.25 was allowed and predicting no change gives 0.44. That supports a large change's direction, and not its size. The other quantities are unchecked. Measured with Sc alone, in other stacks: −0.05 V for a whole film of its oxide, with fixed charge taken out (Adachi et al., ECS Transactions 11(4), 157, 2007). No measured shift was compared for Te.", "limits": "There is no silicon channel, gate metal or fixed charge, and the layer was put at the interface by hand. The potentials have no explicit long-range electrostatics. PET-MAD's energies favour large dipoles more than r²SCAN's do, so it probably exaggerates differences between layers. The slab's free faces can set its gap. The melt's height is fixed by an assumed volume for each oxide, which the added thickness mostly repeats.", "note": "This is one small glass. Its step scatters from glass to glass by 0.6 to 1.2 V, depending on the layer, so only the mean of many is a prediction. A state's shares are as the DFT code divides it among the atoms, and another division would give other shares.", "zero_of_the_shifts": "The blank only adds HfO₂ to HfO₂, which should shift nothing, yet its vacuum step lies 0.26 ± 0.05 V from that of the stack with no layer, for an unknown cause. So the zero of these shifts is unsure by about that much, and those from the blank were mostly more negative than the measured ones.", "threshold_shift_of_all_cells_V": {"mean": -0.511, "standard_error": 0.065, "cells": 126, "mean_from_the_stack_with_no_layer": -0.248}, "r2SCAN": {"vacuum_step_hafnia_less_silica_eV": -1.79, "slab_gap_eV": 3.523, "highest_filled_state_shares": {"O": 0.94, "Si": 0.03, "Hf": 0.0, "Te": 0.01, "Sc": 0.02}, "lowest_empty_state_shares": {"O": 0.42, "Si": 0.0, "Hf": 0.09, "Te": 0.47, "Sc": 0.02}, "threshold_shift_V": -0.05, "largest_force_left_eV_per_angstrom": 0.066, "dopants": {"Sc": {"effective_coordination_number": 5.11, "oxygen_bond_angstrom": 2.078, "share_of_its_oxygens_on_Si": 0.26, "share_of_its_oxygens_on_Hf": 0.58}, "Te": {"effective_coordination_number": 3.31, "oxygen_bond_angstrom": 1.914, "share_of_its_oxygens_on_Si": 0.08, "share_of_its_oxygens_on_Hf": 0.62}}, "Si_O_Si_bridges": 45, "oxygens_on_one_Si": 6, "O_O_bonds": 0}, "structure_from_the_learned_potentials": {"cell_angstrom": [10.5, 10.5, 30.0], "elements": "O Si O Si O O Si Si O Si O Si O O O O Si O O O O Si Si O O O Si O O O O O Si O O O O Si O O O O Si O O Si Si Si O O O Si O O Si O O O O O O Si Si O O O O O Si Si Si Si O Hf O O Hf O O O Hf Hf O O O Hf O Hf O Hf O O Hf O O O O Hf O O O O O Hf Hf O O Hf Hf O O Hf Hf O Hf O O Hf O O O O O O O O Hf O Hf O Hf O O O O O O Hf O O O Hf Hf Hf O O Te O O O O O Sc O O O O Sc O Te Te O O Sc Te Sc", "tags": "0011100001111100010101111001100101010111011010111111001101100000000000111122222221121211112122221211111121212222222221211112222111221212111121111111111111111111111111", "positions_angstrom": [[10.264, 2.8, 5.675], [2.263, 7.018, 7.219], [0.509, 6.296, 13.646], [5.809, 9.504, 12.71], [3.657, 6.586, 11.229], [3.798, 2.827, 8.464], [10.419, 5.594, 7.715], [8.931, 3.667, 6.184], [3.517, 6.931, 6.216], [5.103, 7.279, 10.99], [4.156, 0.778, 10.166], [4.174, 2.392, 9.963], [7.429, 4.277, 11.895], [4.642, 8.587, 10.118], [2.628, 7.058, 8.8], [5.298, 7.05, 8.04], [6.586, 6.3, 8.632], [6.915, 9.83, 13.86], [7.691, 7.498, 8.697], [8.792, 5.947, 10.504], [1.378, 5.684, 7.036], [0.131, 0.193, 12.917], [3.162, 0.484, 13.86], [8.954, 3.018, 10.213], [0.293, 0.101, 11.272], [4.754, 1.205, 6.523], [3.985, 2.627, 6.86], [6.282, 10.11, 11.252], [9.85, 1.578, 13.182], [5.816, 10.239, 8.493], [1.142, 0.468, 6.305], [1.666, 0.012, 13.462], [9.658, 3.0, 8.745], [3.296, 2.045, 13.431], [2.437, 2.69, 6.311], [2.182, 4.404, 12.98], [10.167, 6.987, 8.491], [6.145, 3.267, 11.869], [5.624, 3.025, 10.323], [5.72, 7.875, 12.387], [7.506, 3.908, 5.397], [1.738, 8.494, 10.773], [5.246, 10.082, 10.01], [3.308, 9.922, 7.615], [9.726, 9.556, 13.68], [5.055, 7.336, 6.453], [0.548, 9.437, 10.201], [9.038, 7.278, 9.593], [6.062, 6.198, 10.205], [4.338, 10.069, 13.162], [9.606, 8.62, 10.261], [0.926, 5.252, 12.424], [1.452, 8.335, 6.711], [1.031, 9.946, 8.712], [2.336, 7.044, 10.405], [3.053, 3.003, 10.964], [5.306, 8.948, 6.229], [1.238, 5.993, 11.017], [4.858, 3.976, 12.622], [5.923, 6.235, 5.587], [10.247, 4.506, 8.897], [1.723, 9.815, 7.29], [6.281, 4.722, 6.159], [6.855, 5.044, 7.648], [4.933, 3.802, 6.231], [8.547, 2.899, 7.566], [9.44, 5.187, 6.494], [0.447, 2.175, 8.16], [0.943, 2.064, 6.59], [4.836, 10.209, 7.188], [3.35, 3.368, 12.525], [8.84, 4.417, 11.128], [8.13, 3.616, 17.035], [0.66, 4.046, 18.066], [0.663, 6.398, 24.539], [0.658, 8.84, 24.601], [9.413, 2.452, 24.178], [2.409, 6.448, 22.58], [4.159, 6.397, 24.538], [2.41, 1.2, 22.596], [2.409, 7.694, 24.17], [3.966, 3.51, 18.651], [0.67, 2.506, 16.615], [9.409, 9.172, 22.787], [4.241, 5.142, 20.859], [5.912, 2.452, 24.178], [6.308, 0.602, 18.758], [5.969, 1.63, 20.502], [2.299, 4.953, 18.839], [0.559, 9.478, 19.084], [5.907, 6.452, 22.58], [7.21, 9.361, 17.081], [0.662, 5.035, 23.062], [2.41, 3.918, 22.781], [7.661, 8.84, 24.603], [0.66, 3.597, 24.597], [7.64, 0.149, 20.945], [9.41, 7.696, 24.171], [0.662, 2.52, 20.876], [9.421, 8.216, 19.566], [8.547, 0.712, 15.651], [7.262, 3.092, 14.584], [2.085, 2.529, 18.652], [9.487, 6.449, 20.451], [4.16, 10.287, 23.079], [0.57, 10.336, 17.189], [9.413, 6.448, 22.584], [2.597, 6.308, 20.376], [7.661, 10.288, 23.081], [5.912, 3.923, 22.783], [7.662, 1.155, 24.555], [2.411, 2.45, 24.179], [0.66, 10.287, 23.079], [9.414, 3.918, 22.779], [7.664, 5.034, 23.06], [0.664, 1.153, 24.555], [4.158, 8.838, 24.599], [9.45, 1.546, 20.555], [4.162, 1.152, 24.554], [4.01, 7.708, 21.054], [6.114, 8.437, 19.813], [9.59, 5.269, 18.861], [2.419, 10.495, 19.013], [5.911, 9.176, 22.791], [7.664, 3.597, 24.593], [5.911, 1.204, 22.596], [5.91, 7.694, 24.17], [4.263, 0.012, 20.896], [9.661, 1.333, 17.125], [7.79, 2.734, 20.648], [4.16, 5.034, 23.062], [2.409, 9.173, 22.788], [1.9, 8.001, 19.417], [9.411, 1.199, 22.598], [0.585, 10.437, 20.872], [7.658, 6.4, 24.533], [3.284, 0.397, 15.465], [2.299, 1.46, 20.507], [0.716, 5.652, 20.962], [4.508, 4.712, 17.072], [4.16, 3.595, 24.595], [7.815, 4.07, 19.034], [3.96, 9.027, 19.531], [5.702, 6.587, 20.432], [10.079, 4.398, 12.177], [4.241, 1.808, 17.545], [5.369, 6.361, 17.129], [9.466, 7.485, 15.737], [4.467, 9.459, 17.572], [0.605, 5.308, 16.413], [6.718, 5.749, 15.68], [6.633, 5.872, 18.53], [8.411, 9.226, 15.138], [6.55, 1.86, 12.469], [4.037, 2.491, 20.485], [4.275, 6.862, 18.803], [9.579, 2.742, 18.762], [7.64, 9.478, 19.142], [7.66, 5.528, 20.797], [0.7, 6.915, 15.44], [5.637, 0.278, 16.947], [9.307, 0.27, 18.897], [5.955, 3.293, 19.129], [2.342, 1.06, 17.077], [8.11, 4.518, 15.351], [7.97, 1.386, 13.701]]}, "structure_after_r2SCAN": {"cell_angstrom": [10.5, 10.5, 30.0], "elements": "O Si O Si O O Si Si O Si O Si O O O O Si O O O O Si Si O O O Si O O O O O Si O O O O Si O O O O Si O O Si Si Si O O O Si O O Si O O O O O O Si Si O O O O O Si Si Si Si O Hf O O Hf O O O Hf Hf O O O Hf O Hf O Hf O O Hf O O O O Hf O O O O O Hf Hf O O Hf Hf O O Hf Hf O Hf O O Hf O O O O O O O O Hf O Hf O Hf O O O O O O Hf O O O Hf Hf Hf O O Te O O O O O Sc O O O O Sc O Te Te O O Sc Te Sc", "tags": "0011100001111100010101111001100101010111011010111111001101100000000000111122222221121211112122221211111121212222222221211112222111221212111121111111111111111111111111", "positions_angstrom": [[10.264, 2.8, 5.675], [2.263, 7.018, 7.219], [0.626, 6.338, 13.54], [5.978, 9.501, 12.649], [3.691, 6.63, 11.256], [3.798, 2.827, 8.464], [10.419, 5.594, 7.715], [8.931, 3.667, 6.184], [3.517, 6.931, 6.216], [5.149, 7.288, 10.994], [4.225, 0.798, 10.199], [4.229, 2.408, 9.956], [7.483, 4.293, 11.903], [4.688, 8.61, 10.148], [2.628, 7.058, 8.8], [5.298, 7.05, 8.04], [6.586, 6.3, 8.632], [7.081, 9.812, 13.806], [7.691, 7.498, 8.697], [8.818, 5.968, 10.515], [1.378, 5.684, 7.036], [0.305, 0.233, 12.844], [3.345, 0.468, 13.746], [8.961, 3.02, 10.214], [0.39, 0.145, 11.208], [4.754, 1.205, 6.523], [3.985, 2.627, 6.86], [6.432, 10.104, 11.184], [10.04, 1.618, 13.151], [5.816, 10.239, 8.493], [1.142, 0.468, 6.305], [1.839, 0.01, 13.37], [9.658, 3.0, 8.745], [3.43, 2.044, 13.39], [2.437, 2.69, 6.311], [2.245, 4.389, 12.987], [10.167, 6.987, 8.491], [6.215, 3.264, 11.872], [5.686, 3.023, 10.326], [5.849, 7.868, 12.358], [7.506, 3.908, 5.397], [1.722, 8.455, 10.785], [5.305, 10.099, 10.018], [3.308, 9.922, 7.615], [9.905, 9.575, 13.562], [5.055, 7.336, 6.453], [0.568, 9.427, 10.188], [9.043, 7.294, 9.59], [6.065, 6.18, 10.199], [4.491, 10.062, 13.015], [9.612, 8.641, 10.256], [1.004, 5.224, 12.373], [1.452, 8.335, 6.711], [1.031, 9.946, 8.712], [2.368, 7.032, 10.4], [3.122, 3.039, 10.956], [5.306, 8.948, 6.229], [1.318, 5.912, 10.949], [4.938, 3.997, 12.621], [5.923, 6.235, 5.587], [10.247, 4.506, 8.897], [1.723, 9.815, 7.29], [6.281, 4.722, 6.159], [6.855, 5.044, 7.648], [4.933, 3.802, 6.231], [8.547, 2.899, 7.566], [9.44, 5.187, 6.494], [0.447, 2.175, 8.16], [0.943, 2.064, 6.59], [4.836, 10.209, 7.188], [3.432, 3.385, 12.513], [8.882, 4.432, 11.114], [8.615, 3.794, 16.824], [1.077, 4.048, 17.853], [1.119, 6.437, 24.326], [1.114, 8.878, 24.387], [9.869, 2.49, 23.965], [2.865, 6.486, 22.367], [4.614, 6.435, 24.324], [2.866, 1.238, 22.383], [2.865, 7.732, 23.956], [4.407, 3.549, 18.436], [1.094, 2.513, 16.417], [9.865, 9.211, 22.574], [4.694, 5.168, 20.635], [6.368, 2.49, 23.965], [6.799, 0.663, 18.535], [6.416, 1.678, 20.289], [2.725, 4.98, 18.618], [0.994, 9.495, 18.893], [6.362, 6.49, 22.366], [7.559, 9.315, 16.911], [1.118, 5.073, 22.849], [2.866, 3.956, 22.568], [8.117, 8.878, 24.389], [1.116, 3.635, 24.384], [8.093, 0.18, 20.736], [9.866, 7.734, 23.958], [1.084, 2.56, 20.632], [9.863, 8.238, 19.368], [8.832, 0.69, 15.568], [7.576, 3.114, 14.534], [2.528, 2.567, 18.453], [9.936, 6.475, 20.245], [4.616, 10.325, 22.865], [1.001, 10.341, 17.002], [9.869, 6.486, 22.37], [3.038, 6.325, 20.152], [8.117, 10.326, 22.868], [6.368, 3.961, 22.57], [8.117, 1.193, 24.342], [2.867, 2.488, 23.965], [1.116, 10.325, 22.866], [9.87, 3.956, 22.566], [8.12, 5.072, 22.847], [1.12, 1.191, 24.342], [4.614, 8.877, 24.386], [9.872, 1.571, 20.334], [4.617, 1.191, 24.341], [4.455, 7.724, 20.851], [6.562, 8.472, 19.643], [10.053, 5.269, 18.699], [2.844, 10.528, 18.833], [6.367, 9.215, 22.578], [8.12, 3.635, 24.38], [6.367, 1.242, 22.383], [6.365, 7.733, 23.956], [4.732, 0.043, 20.686], [10.09, 1.32, 16.916], [8.231, 2.779, 20.444], [4.616, 5.072, 22.848], [2.865, 9.211, 22.574], [2.344, 8.03, 19.23], [9.867, 1.237, 22.384], [1.027, 10.472, 20.674], [8.114, 6.438, 24.32], [3.571, 0.325, 15.327], [2.731, 1.51, 20.298], [1.168, 5.688, 20.764], [4.958, 4.751, 16.871], [4.616, 3.634, 24.381], [8.244, 4.121, 18.816], [4.38, 9.054, 19.347], [6.15, 6.62, 20.217], [10.134, 4.398, 12.154], [4.68, 1.82, 17.353], [5.79, 6.408, 16.908], [9.848, 7.56, 15.705], [4.897, 9.509, 17.412], [0.977, 5.34, 16.228], [7.138, 5.834, 15.453], [7.062, 5.923, 18.301], [8.659, 9.177, 15.028], [6.629, 1.865, 12.494], [4.484, 2.522, 20.272], [4.717, 6.902, 18.59], [9.975, 2.736, 18.524], [8.082, 9.484, 18.945], [8.107, 5.569, 20.583], [1.037, 6.955, 15.283], [6.064, 0.307, 16.77], [9.747, 0.272, 18.691], [6.395, 3.326, 18.909], [2.752, 1.079, 16.925], [8.494, 4.576, 15.109], [8.145, 1.376, 13.639]]}, "run_times": ["melt and quench of 2 cells with the learned potential PET-MAD, 64 runs (166 atoms): 2,055 to 4,814 s each on 4 vCPUs (AMD EPYC, Intel Xeon).", "r²SCAN relaxation, 128 runs (166 atoms): 116 to 928 s each on 16 vCPUs (AMD EPYC, Intel Xeon).", "HSE06 single point, 4 runs (166 atoms): 445 to 542 s each on 16 vCPUs (AMD EPYC)."]}